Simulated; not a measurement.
{"formula": "B13N2", "space_group": "C2/m", "property": "dilute substitutional solute", "of": {"solute": "Ca"}, "method": {"name": "r²SCAN supercell, relaxed in a fixed cell and corrected for its strain", "program": "dft", "known_error": "In pure non-magnetic metals, plain r²SCAN missed 22 measured heats of solution by 0.13 eV on average and up to 0.5, 32 changes of volume by 0.6 Å³ and up to 3.8, with transition metals' the worst, and 18 bindings with a vacancy by 0.07 eV and up to 0.2, and all three heats at saturation were 0.3 to 0.7 eV too high; no compound was checked; no magnet was checked in this functional."}, "notes": ["An element's sites are numbered in the order in which the structure lists them.", "The remaining notes are on the crystal's structure and ground state.", "r²SCAN can give a metal moments that are too large, or that the real one lacks, and can choose the wrong order."], "caution": "The crystal's structure or ground state is in some doubt; see the notes after the results.", "values": {"heat_of_solution_from_its_element_eV": null, "heat_of_solution_at_saturation_eV": null, "change_of_volume_Å3_per_solute_atom": null}, "structure": {"cell": {"a": 8.856, "b": 5.451, "c": 9.544, "beta": 112.26}, "sites": [["B", "4i", 0.033, 0, 0.3386], ["B", "4i", 0.1696, 0, 0.6678], ["B", "4i", 0.2585, 0, 0.3019], ["B", "4i", 0.3317, 0, 0.8357], ["B", "4i", 0.4622, 0, 0.1577], ["B", "8j", 0.0363, 0.2607, 0.6], ["B", "8j", 0.0408, 0.2388, 0.0997], ["B", "8j", 0.1683, 0.3338, 0.0017], ["B", "8j", 0.1699, 0.1677, 0.5054], ["N", "4i", 0.0859, 0, 0.1988], ["N", "4i", 0.4229, 0, 0.3025]], "relaxed_in": "r²SCAN", "starting_structure": "a calculated one from the Materials Project"}, "ground_state": {"method": "r²SCAN", "program": "dft", "energy_above_hull_meV_per_atom": 103, "magnetic_order": "antiferromagnetic", "kind_of_order_is_decided_in_this_method": false}, "notes_on_the_results": {"notes": ["One atom of Ca took the place of one of B or N in an antiferromagnetic supercell of 180 atoms that repeats every 8.9 Å, and the atoms were relaxed in the fixed cell. Each of 11 unlike sites was calculated.", "With the Ca on B5, a check fails. Of the 108 atoms over 5.0 Å away, it moves 2 by more than the 0.5 Å that is allowed. The largest such move is B's 0.61 Å, so the supercell may be too small for it, or the crystal unstable. The crystal itself has a lower form, into which the defect lets it relax. With the atom put back, the supercell of 180 atoms relaxes to 4 meV per atom under the crystal, or 0.79 eV in all. There B has moved furthest, by 0.96 Å, and to within 0.1 Å the space group is P1. In a metal, so small a gain may come from the sampling of k-points. With the Ca on B3, a check fails. Of the 108 atoms over 5.0 Å away, it moves 3 by more than the 0.5 Å that is allowed. The largest such move is B's 0.88 Å, so the supercell may be too small for it, or the crystal unstable. The crystal itself has a lower form, into which the defect lets it relax. With the atom put back, the supercell of 180 atoms relaxes to 23 meV per atom under the crystal, or 4.10 eV in all. There B has moved furthest, by 0.69 Å, and to within 0.1 Å the space group is P1. With the Ca on N1, a check fails. Of the 110 atoms over 5.1 Å away, it moves 2 by more than the 0.5 Å that is allowed. The largest such move is B's 0.83 Å, so the supercell may be too small for it, or the crystal unstable. The crystal itself has a lower form, into which the defect lets it relax. With the atom put back, the supercell of 180 atoms relaxes to 10 meV per atom under the crystal, or 1.78 eV in all. There B has moved furthest, by 0.66 Å, and to within 0.1 Å the space group is Cm. In a metal, so small a gain may come from the sampling of k-points. It seems to shift the Fermi level of so small a supercell, which can make its energy far too high. So the numbers below are only as calculated, and none counts as a value.", "Its heat of solution on B5 is −1.91 eV, counted from fcc Ca (space group Fm-3m), so dissolving it gives off heat. By these energies the host lies above a mixture of other phases, and so can't grow in equilibrium. The conditions that those would set stand in for its growth, with a chemical potential, counted from the element at 0 K, of 0.00 eV for B. The heat would be −1.74 eV on B3, −1.23 eV on N1, −0.09 eV on B1, 0.26 eV on B2, 0.91 eV on B4, 1.53 eV on N2, 2.89 eV on B6, 6.00 eV on B7, 9.47 eV on B9 and 9.50 eV on B8. At saturation the heat on B5 is 1.43 eV, with chemical potentials, counted from the elements at 0 K, of −3.34 eV for Ca and 0.00 eV for B, in equilibrium with elemental B, solid BN from the Materials Project and solid CaB₉N (structure by analogy). That heat depends on how stable solid CaB₉N really is, for which only a predicted structure was used. The higher the heat at saturation, the less dissolves. The host lies 104 meV per atom above its competing phases of other formulas, and is taken as level with them for the chemical potentials, which is a convention: setting them by the host and some of those phases could move a heat by many times that much.", "With the Ca on B5, relaxing moves the nearest atoms: 1 N by 1.29 Å outwards; 5 B by between 0.18 Å inwards and 0.55 Å outwards. The Ca ends 1.26 Å off the site, and as nearest neighbours has 2 N at 2.19 to 2.52 Å and 4 B at 2.40 to 2.56 Å. By the cell's stress and the host's bulk modulus, each atom of Ca would swell the crystal by 11.7 Å³, or 164% of a mean atom's volume. For the fixed cell's strain, 0.06 eV has been taken off its energy there. For a large misfit, larger cells changed the heats by up to 0.2 eV in our three tests, and may change them by more. The solute is set against the supercell relaxed without it, which lies 0.79 eV under the undistorted crystal. The Ca itself has next to no moment. The cell has a net moment of 2.98 μB.", "On B2 the Ca would change the volume by +9.3 Å³, ends 1.37 Å off the site, and has 1 N at 2.17 Å and 8 B at 2.25 to 2.60 Å.", "With the Ca on B1, a check fails. Of the 107 atoms over 5.0 Å away, it moves 8 by more than the 0.5 Å that is allowed. The largest such move is B's 0.67 Å, so the supercell may be too small for it, or the crystal unstable. The crystal itself has a lower form, into which the defect lets it relax. With the atom put back, the supercell of 180 atoms relaxes to 34 meV per atom under the crystal, or 6.07 eV in all. There B has moved furthest, by 0.74 Å, and to within 0.1 Å the space group is P1. It seems to shift the Fermi level of so small a supercell, which can make its energy far too high. With the Ca on B4, a check fails. Of the 108 atoms over 5.1 Å away, it moves 6 by more than the 0.5 Å that is allowed. The largest such move is B's 0.68 Å, so the supercell may be too small for it, or the crystal unstable. The crystal itself has a lower form, into which the defect lets it relax. With the atom put back, the supercell of 180 atoms relaxes to 27 meV per atom under the crystal, or 4.89 eV in all. There B has moved furthest, by 0.67 Å, and to within 0.1 Å the space group is P1. It seems to shift the Fermi level of so small a supercell, which can make its energy far too high. With the Ca on N2, a check fails. Of the 110 atoms over 5.1 Å away, it moves 2 by more than the 0.5 Å that is allowed. The largest such move is B's 0.54 Å, so the supercell may be too small for it, or the crystal unstable. The crystal itself has a lower form, into which the defect lets it relax. With the atom put back, the supercell of 180 atoms relaxes to 5 meV per atom under the crystal, or 0.85 eV in all. There B has moved furthest, by 0.66 Å, and to within 0.1 Å the space group is Cm. In a metal, so small a gain may come from the sampling of k-points. With the Ca on B6, a check fails. Of the 109 atoms over 5.1 Å away, it moves 2 by more than the 0.5 Å that is allowed. The largest such move is B's 0.59 Å, so the supercell may be too small for it, or the crystal unstable. The crystal itself has a lower form, into which the defect lets it relax. With the atom put back, the supercell of 180 atoms relaxes to 34 meV per atom under the crystal, or 6.07 eV in all. There B has moved furthest, by 0.73 Å, and to within 0.1 Å the space group is P1. With the Ca on B7, a check fails. Of the 110 atoms over 5.0 Å away, it moves 3 by more than the 0.5 Å that is allowed. The largest such move is B's 0.94 Å, so the supercell may be too small for it, or the crystal unstable. The crystal itself has a lower form, into which the defect lets it relax. With the atom put back, the supercell of 180 atoms relaxes to 23 meV per atom under the crystal, or 4.05 eV in all. There B has moved furthest, by 0.67 Å, and to within 0.1 Å the space group is P1. With the Ca on B9, a check fails. Of the 110 atoms over 5.0 Å away, it moves 1 by more than the 0.5 Å that is allowed. The largest such move is B's 0.75 Å, so the supercell may be too small for it, or the crystal unstable. The crystal itself has a lower form, into which the defect lets it relax. With the atom put back, the supercell of 180 atoms relaxes to 39 meV per atom under the crystal, or 7.06 eV in all. There B has moved furthest, by 0.71 Å, and to within 0.1 Å the space group is C2/c. With the Ca on B8, a check fails. Of the 111 atoms over 5.0 Å away, it moves 7 by more than the 0.5 Å that is allowed. The largest such move is B's 1.03 Å, so the supercell may be too small for it, or the crystal unstable. The crystal itself has a lower form, into which the defect lets it relax. With the atom put back, the supercell of 180 atoms relaxes to 38 meV per atom under the crystal, or 6.77 eV in all. There B has moved furthest, by 0.69 Å, and to within 0.1 Å the space group is C2/c. That bears only on a much dearer site's figure.", "No site between the atoms was calculated. Each cell was relaxed again after the Ca had been pushed 0.3 Å off its place, so that no symmetry could hold it. That lowered the cell's energy by 0.40 eV for the lone Ca on B5, 1.20 eV for the lone Ca on B3, 4.10 eV for the lone Ca on B1, 0.40 eV for the lone Ca on B2 and 3.64 eV for the lone Ca on B4, and the results above are for those forms. A lower form may still have been missed. Zero-point motion and the entropy of vibrations are left out.", "The remaining notes are on the crystal's structure and ground state.", "The crystal's relaxation began in space group R-3m with 15 atoms in the primitive cell, and didn't keep that symmetry.", "The magnetic order is undecided, since the lowest states are too close to rank with confidence.", "Against the structure on which the magnetic orders were first compared, the lowest one's relaxation strains the crystal by up to 1.4% and shifts atoms by up to 0.47 Å.", "The ground state's Fermi level lies about 1.6 eV above a gap of about 1.3 eV, with 4 electrons between them for every 60 atoms."]}, "run_times": {"this_property": ["Choice of a supercell, 2 runs: 1 s each on 16 vCPUs (AMD EPYC).", "r²SCAN single point (60 atoms, 441 k-points, spin-polarised): 97 s on 16 vCPUs (AMD EPYC).", "r²SCAN single point, 20 runs: from 64 s (60 atoms, 441 k-points, spin-polarised) to 14 min (180 atoms, 147 k-points, spin-polarised) on 16 vCPUs (AMD EPYC), summing to 2.9 h.", "r²SCAN single point, 14 runs (180 atoms, 147 k-points, spin-polarised): 7.7 to 18 min each on 32 vCPUs (AMD EPYC), summing to 2.4 h.", "r²SCAN relaxation in a fixed cell, 44 runs (180 atoms, 12 k-points, spin-polarised): from 2.4 min (9 steps) to 13 min (30 steps) on 16 vCPUs, summing to 4.7 h.", "Together these used 198 vCPU-hours.", "Its runs, timed or not, include those on the perfect crystal, but not any shared ones behind its elements' energies and its competing phases."]}}